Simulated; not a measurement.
{"formula": "Ni2As2O7", "space_group": "P1", "property": "electric field gradients and quadrupole couplings", "method": {"name": "r²SCAN+U (U = 2.4 eV on Ni)", "program": "our DFT code", "known_error": "In our tests on 74 crystals, none a known magnet or with a U, 83 quadrupole couplings lay typically 10% from the measured ones, but small ones can be far off, and in four salts with nearly degenerate d orbitals Fe's Mössbauer splittings were mostly 1.6 to 3 times too large."}, "notes": ["The gradients are for atoms at rest. Vzz is the tensor's principal value of largest size. A coupling is the size of eQVzz/h, for the isotope's tabulated quadrupole moment Q (Stone, IAEA, INDC(NDS)-0833, 2021). A site's number counts its element's sites in the structure's order.", "The gradients are those of the magnetic state, whose order, uneven filling of the orbitals or slight distortion can give a site a gradient or an asymmetry that the structure's symmetry forbids. Where it makes a site's atoms differ, the largest is given. An NQR line leaves out the hyperfine field of that order, which would split it.", "The remaining notes are on the crystal's structure and ground state.", "In our tests on oxides of divalent Mn or Ni, the gap in r²SCAN with a U was mostly too narrow, by up to 1.8 eV.", "r²SCAN+U can choose the wrong magnetic order, or give one to a crystal that really has none."], "caution": "Some of these results are doubtful; see the notes after them.", "values": {"sites": {"Ni1": {"Vzz_1e21_V_per_m2": -2.38, "asymmetry": 0.66, "isotope": "61Ni", "quadrupole_coupling_size_MHz": 9.31, "highest_NQR_line_MHz": 4.98}, "Ni2": {"Vzz_1e21_V_per_m2": -3.14, "asymmetry": 0.27, "isotope": "61Ni", "quadrupole_coupling_size_MHz": 12.3, "highest_NQR_line_MHz": 6.23}, "Ni3": {"Vzz_1e21_V_per_m2": -4.09, "asymmetry": 0.17, "isotope": "61Ni", "quadrupole_coupling_size_MHz": 16.0, "highest_NQR_line_MHz": 8.05}, "Ni4": {"Vzz_1e21_V_per_m2": 2.61, "asymmetry": 0.31, "isotope": "61Ni", "quadrupole_coupling_size_MHz": 10.2, "highest_NQR_line_MHz": 5.19}, "Ni5": {"Vzz_1e21_V_per_m2": 3.16, "asymmetry": 0.18, "isotope": "61Ni", "quadrupole_coupling_size_MHz": 12.4, "highest_NQR_line_MHz": 6.22}, "Ni6": {"Vzz_1e21_V_per_m2": 1.52, "asymmetry": 0.36, "isotope": "61Ni", "quadrupole_coupling_size_MHz": 5.94, "highest_NQR_line_MHz": 3.03}, "As1": {"Vzz_1e21_V_per_m2": 12.2, "asymmetry": 0.46, "Vzz_axis": "at 77° to its shortest bond (to O)", "isotope": "75As", "quadrupole_coupling_size_MHz": 91.5, "highest_NQR_line_MHz": 47.3}, "As2": {"Vzz_1e21_V_per_m2": 16.2, "asymmetry": 0.21, "Vzz_axis": "at 75° to its shortest bond (to O)", "isotope": "75As", "quadrupole_coupling_size_MHz": 122, "highest_NQR_line_MHz": 61.3}, "As3": {"Vzz_1e21_V_per_m2": 13.6, "asymmetry": 0.39, "Vzz_axis": "at 83° to its shortest bond (to O)", "isotope": "75As", "quadrupole_coupling_size_MHz": 102, "highest_NQR_line_MHz": 52.5}, "As4": {"Vzz_1e21_V_per_m2": 14.5, "asymmetry": 0.08, "Vzz_axis": "towards a neighbouring O", "isotope": "75As", "quadrupole_coupling_size_MHz": 109, "highest_NQR_line_MHz": 54.5}, "As5": {"Vzz_1e21_V_per_m2": 11.9, "asymmetry": 0.08, "Vzz_axis": "towards a neighbouring O", "isotope": "75As", "quadrupole_coupling_size_MHz": 89.4, "highest_NQR_line_MHz": 44.7}, "As6": {"Vzz_1e21_V_per_m2": 16.6, "asymmetry": 0.21, "Vzz_axis": "towards a neighbouring O", "isotope": "75As", "quadrupole_coupling_size_MHz": 125, "highest_NQR_line_MHz": 62.8}, "O1": {"Vzz_1e21_V_per_m2": 13.5, "asymmetry": 0.54, "isotope": "17O", "quadrupole_coupling_size_MHz": 8.34, "highest_NQR_line_MHz": 2.38}, "O2": {"Vzz_1e21_V_per_m2": 17.1, "asymmetry": 0.19, "isotope": "17O", "quadrupole_coupling_size_MHz": 10.6, "highest_NQR_line_MHz": 3.15}, "O3": {"Vzz_1e21_V_per_m2": 14.5, "asymmetry": 0.58, "isotope": "17O", "quadrupole_coupling_size_MHz": 9.0, "highest_NQR_line_MHz": 2.55}, "O4": {"Vzz_1e21_V_per_m2": 14.3, "asymmetry": 0.51, "isotope": "17O", "quadrupole_coupling_size_MHz": 8.84, "highest_NQR_line_MHz": 2.53}, "O5": {"Vzz_1e21_V_per_m2": 11.4, "asymmetry": 0.03, "isotope": "17O", "quadrupole_coupling_size_MHz": 7.06, "highest_NQR_line_MHz": 2.12}, "O6": {"Vzz_1e21_V_per_m2": 13.7, "asymmetry": 0.6, "isotope": "17O", "quadrupole_coupling_size_MHz": 8.51, "highest_NQR_line_MHz": 2.41}, "O7": {"Vzz_1e21_V_per_m2": 13.8, "asymmetry": 0.54, "isotope": "17O", "quadrupole_coupling_size_MHz": 8.56, "highest_NQR_line_MHz": 2.44}, "O8": {"Vzz_1e21_V_per_m2": 13.1, "asymmetry": 0.66, "isotope": "17O", "quadrupole_coupling_size_MHz": 8.14, "highest_NQR_line_MHz": 2.28}, "O9": {"Vzz_1e21_V_per_m2": 16.7, "asymmetry": 0.28, "isotope": "17O", "quadrupole_coupling_size_MHz": 10.3, "highest_NQR_line_MHz": 3.05}, "O10": {"Vzz_1e21_V_per_m2": 13.6, "asymmetry": 0.54, "isotope": "17O", "quadrupole_coupling_size_MHz": 8.4, "highest_NQR_line_MHz": 2.4}, "O11": {"Vzz_1e21_V_per_m2": 13.2, "asymmetry": 0.52, "isotope": "17O", "quadrupole_coupling_size_MHz": 8.2, "highest_NQR_line_MHz": 2.35}, "O12": {"Vzz_1e21_V_per_m2": 13.5, "asymmetry": 0.68, "isotope": "17O", "quadrupole_coupling_size_MHz": 8.35, "highest_NQR_line_MHz": 2.33}, "O13": {"Vzz_1e21_V_per_m2": 13.6, "asymmetry": 0.33, "isotope": "17O", "quadrupole_coupling_size_MHz": 8.44, "highest_NQR_line_MHz": 2.48}, "O14": {"Vzz_1e21_V_per_m2": 14.1, "asymmetry": 0.51, "isotope": "17O", "quadrupole_coupling_size_MHz": 8.75, "highest_NQR_line_MHz": 2.51}, "O15": {"Vzz_1e21_V_per_m2": -12.2, "asymmetry": 0.91, "isotope": "17O", "quadrupole_coupling_size_MHz": 7.58, "highest_NQR_line_MHz": 2.03}, "O16": {"Vzz_1e21_V_per_m2": 13.8, "asymmetry": 0.44, "isotope": "17O", "quadrupole_coupling_size_MHz": 8.52, "highest_NQR_line_MHz": 2.47}, "O17": {"Vzz_1e21_V_per_m2": 15.5, "asymmetry": 0.1, "isotope": "17O", "quadrupole_coupling_size_MHz": 9.57, "highest_NQR_line_MHz": 2.86}, "O18": {"Vzz_1e21_V_per_m2": 14.8, "asymmetry": 0.47, "isotope": "17O", "quadrupole_coupling_size_MHz": 9.18, "highest_NQR_line_MHz": 2.65}, "O19": {"Vzz_1e21_V_per_m2": 14.3, "asymmetry": 0.48, "isotope": "17O", "quadrupole_coupling_size_MHz": 8.82, "highest_NQR_line_MHz": 2.54}, "O20": {"Vzz_1e21_V_per_m2": 13.7, "asymmetry": 0.32, "isotope": "17O", "quadrupole_coupling_size_MHz": 8.49, "highest_NQR_line_MHz": 2.5}, "O21": {"Vzz_1e21_V_per_m2": 14.1, "asymmetry": 0.57, "isotope": "17O", "quadrupole_coupling_size_MHz": 8.7, "highest_NQR_line_MHz": 2.47}}}, "structure": {"cell": {"a": 5.294, "b": 7.582, "c": 10.19, "alpha": 72.62, "beta": 75.91, "gamma": 84.98}, "sites": [["Ni", "1a", 0, 0, 0], ["Ni", "1a", 0.1284, 0.6005, 0.2111], ["Ni", "1a", 0.279, 0.7129, 0.6582], ["Ni", "1a", 0.4384, 0.3354, 0.8722], ["Ni", "1a", 0.6323, 0.3612, 0.3342], ["Ni", "1a", 0.7847, 0.9499, 0.5443], ["As", "1a", 0.1902, 0.1659, 0.2259], ["As", "1a", 0.2452, 0.1407, 0.6584], ["As", "1a", 0.548, 0.7819, 0.9005], ["As", "1a", 0.5685, 0.7994, 0.3106], ["As", "1a", 0.8567, 0.5075, 0.5628], ["As", "1a", 0.8785, 0.4155, 0.9872], ["O", "1a", 0.0022, 0.6994, 0.5557], ["O", "1a", 0.0336, 0.3303, 0.6489], ["O", "1a", 0.0837, 0.9769, 0.6336], ["O", "1a", 0.1285, 0.513, 0.8534], ["O", "1a", 0.1627, 0.2074, 0.0559], ["O", "1a", 0.2702, 0.7853, 0.0219], ["O", "1a", 0.2879, 0.122, 0.821], ["O", "1a", 0.3479, 0.3384, 0.2384], ["O", "1a", 0.3862, 0.975, 0.2235], ["O", "1a", 0.4152, 0.6116, 0.3169], ["O", "1a", 0.5206, 0.8333, 0.7307], ["O", "1a", 0.5251, 0.188, 0.5349], ["O", "1a", 0.5418, 0.8256, 0.471], ["O", "1a", 0.5541, 0.4804, 0.6655], ["O", "1a", 0.6, 0.5413, 0.9341], ["O", "1a", 0.7487, 0.2241, 0.9739], ["O", "1a", 0.8064, 0.8709, 0.9142], ["O", "1a", 0.8681, 0.4713, 0.1384], ["O", "1a", 0.8698, 0.8316, 0.2074], ["O", "1a", 0.8774, 0.4878, 0.4006], ["O", "1a", 0.9045, 0.121, 0.342]], "relaxed_in": "r²SCAN+U (U = 2.4 eV on Ni)", "starting_structure": "a measured one from the Crystallography Open Database"}, "ground_state": {"method": "r²SCAN+U", "program": "our DFT code", "energy_above_hull_meV_per_atom": 25, "magnetic_order": "antiferromagnetic"}, "notes_on_the_results": {"notes": ["By Löwdin's projections, As2's p orbital along the axis of Vzz holds 0.64 electrons, and the two across it 0.66 each on average; As4's p orbital along the axis of Vzz holds 0.65 electrons, and the two across it 0.66 each on average; As6's p orbital along the axis of Vzz holds 0.65 electrons, and the two across it 0.66 each on average. These counts move charge from anions to cations, so they compare only between sites with like neighbours, and to about 0.03 electron. In our tests an imbalance of under 0.2 electron followed the gradient poorly.", "The gradient at Ni1, Ni2, Ni3, Ni4, Ni5 and Ni6 is less sure than the known error says. In our repeats of gradients over 0.3 × 10²¹ V/m² that passed our other checks, our DFT code's and VASP's sizes differed by over a quarter at 17 of 48 sites of Ni and 12 of 44 of Ir, against 4% of all others.", "Where the asymmetry is near 1, Vzz's sign and axis say little."]}, "run_times": {"this_property": ["Our DFT code, r²SCAN+U single point with electric field gradients (66 atoms, 60 k-points, spin-polarised): 6.8 min on 16 vCPUs (AMD EPYC).", "Our DFT code, r²SCAN+U single point (66 atoms, 60 k-points, spin-polarised): 11 min on 16 vCPUs (AMD EPYC).", "Together these used 4.8 vCPU-hours."]}}